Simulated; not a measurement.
{"formula": "Al6Am4PoO12", "space_group": "I-43m", "property": "plasma frequency and Fermi velocity", "method": {"name": "r²SCAN", "program": "The DFT code and BoltzTraP2 26.3.1", "known_error": "In our tests on 28 metals, its plasma frequencies missed the measured ones by 13% in the median and were mostly too high, most of all in the magnets Fe and FeSn, at 1.7 and 2.6 times the measured."}, "notes": ["BoltzTraP2 interpolated the bands from 70 irreducible k-points. The sums over the Fermi surface are at 300 K, without spin–orbit coupling. The plasma frequency is Drude's, unscreened. All electrons are taken to have one mean free path λ, which isn't calculated. Correlations that make electrons heavier are left out.", "In reality an actinide's 5f bands are much changed by spin–orbit coupling and by correlation, which are left out, so these figures are only a rough guide wherever those bands reach the Fermi level.", "These are the figures of the magnetic order that is given, and can change much with that order.", "The remaining notes are on the crystal's structure and ground state.", "Nearly all the compounds of Am and Po from which the hull is built are copies of like elements' compounds, so a missing competing phase is likelier than usual.", "A partly filled 5f shell has several states in r²SCAN, and a calculation can end in one that is up to 0.1 eV per atom above the lowest, with another gap and another ranking of the magnetic orders. In our tests, r²SCAN's volumes for metals with moments on americium ran from 4 to 15% too large. In our tests against measurement, r²SCAN bound trivalent americium too weakly, by about 0.8 eV for each Am atom, and tetravalent by 0.4. So it can make americium divalent where it really isn't.", "The ground state's moments on americium are the spins alone, without the orbital moments that spin–orbit coupling brings. In trivalent americium, the usual kind, the orbital moment cancels the spin, so americium may really have no moment.", "DFT can miss strong correlation in the 5f bands of americium, so the real states at the Fermi level may be quite different.", "Without a U, r²SCAN can turn an insulating oxide or halide with moments into a metal.", "r²SCAN can give a metal moments that are too large, or that the real one lacks, and can choose the wrong order."], "caution": "Some of these results are doubtful; see the notes after them.", "values": {"plasma_frequency_eV": 0.27, "rms_fermi_velocity_1e5_m_per_s": 1.71, "resistivity_times_mean_free_path_1e-16_ohm_m2": null, "spin_polarisation_of_current_percent": -97}, "structure": {"cell": {"a": 9.386}, "sites": [["Al", "12d", 0.25, 0.5, 0], ["Am", "8c", 0.2027, 0.2027, 0.2027], ["Po", "2a", 0, 0, 0], ["O", "24g", 0.1528, 0.1528, 0.456]], "relaxed_in": "r²SCAN", "starting_structure": "a guess, made by putting other elements into another crystal's structure, with its cell estimated from like compounds, by learned potentials and a fit to DFT's volumes"}, "ground_state": {"method": "r²SCAN", "program": "dft", "energy_above_hull_meV_per_atom": 0, "magnetic_order": "ferromagnetic", "kind_of_order_is_decided_in_this_method": false}, "notes_on_the_results": {"notes": ["The resistivity times λ is 2000 × 10⁻¹⁶ Ω m² in all directions. A product of over 999 isn't given as a value, since it is only rough, and the k-mesh's noise can make it far too low.", "The mean plasma frequency is 0.03 eV for the majority spin and 0.27 eV for the minority spin, which add in squares. In these sums the two spins have 0.01 and 0.00 states per eV and atom. With one relaxation time, the current's spin polarisation is 97%, in favour of the minority spin.", "In this method it has few carriers, whose number rests on a slight overlap of the bands, so these figures are only rough.", "The remaining notes are on the crystal's structure and ground state.", "The magnetic order is undecided, since the lowest states are too close to rank with confidence.", "The gap depends on the order: in r²SCAN and on the same k-points, another state, with opposed spins and no net moment, has a gap of 0.28 eV.", "Spin–orbit coupling takes the ground state's density of states at the Fermi level from 0.03 to 0.39 per eV per atom."]}, "run_times": {"this_property": ["r²SCAN single point with band energies, 5 runs (23 atoms, 6×6×6 k-mesh, spin-polarised): from 58 s (bands at 16 k-points) to 6.5 min (bands at 320 k-points) on 16 vCPUs, summing to 15 min.", "BoltzTraP2, band interpolation and Boltzmann transport, 3 runs (23 atoms, 22 bands): from 5 s (16 irreducible k-points) to 6 s (70 irreducible k-points) on 4 vCPUs (AMD EPYC), summing to 16 s.", "Together these used 4.0 vCPU-hours."]}}